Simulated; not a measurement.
{"formula": "LaMn2SiN", "space_group": "Cmcm", "property": "electronic permittivity and Born charges", "method": {"name": "HSE06 perturbation theory, with the ions held, on the structure from r²SCAN, in its magnetic order", "program": "dft", "known_error": "In our tests of HSE06 on 15 magnetic insulators, beside four in which it gave no value or didn't finish, the electronic permittivity was typically 6% from the measured one, and no crystal's mean error was much over 10%, except in two compounds of Eu, whose values were 20 and 51% too high."}, "notes": ["The indices and the reflectance, at normal incidence, hold well below the gap and above the vibrations, and the polarisability is by Clausius and Mossotti's relation. A single permittivity is a mean over directions, and the single index and the reflectance follow from the mean electronic permittivity. The principal indices are listed lowest first, and the birefringence is their spread.", "Tensors have x along a and y in the plane of a and b, and a Born tensor is that of the atom at its site's listed position, with a row for each direction of the field.", "The structure's stability wasn't tested in HSE06.", "The remaining notes are on the crystal's structure and ground state.", "r²SCAN can choose the wrong magnetic order, or give one to a crystal that really has none."], "caution": "Some of these results are doubtful; see the notes after them.", "values": {"electronic_permittivity": 18.2, "refractive_index": 4.27, "principal_refractive_indices": [3.989, 4.272, 4.534], "birefringence": 0.546, "reflectance_below_the_gap": 0.385, "electronic_polarisability_Å3_per_formula_unit": 16.3, "electronic_permittivity_tensor": [[18.3, 0, 0], [0, 15.9, 0], [0, 0, 20.6]], "born_charges_e": [{"site": "La", "mean": 4.51, "tensor": [[4.69, 0, 0], [0, 4.92, 0], [0, 0, 3.93]]}, {"site": "Mn", "mean": 0.97, "tensor": [[0.55, 0, 0], [0, 1.16, -0.12], [0, -0.04, 1.18]]}, {"site": "Si", "mean": -2.54, "tensor": [[-2.68, 0, 0], [0, -2.09, 0], [0, 0, -2.86]]}, {"site": "N", "mean": -3.9, "tensor": [[-3.11, 0, 0], [0, -5.16, -0.02], [0, -0.2, -3.43]]}]}, "structure": {"cell": {"a": 3.879, "b": 11.38, "c": 7.267}, "sites": [["La", "4c", 0, 0.4565, 0.25], ["Mn", "8f", 0, 0.1646, 0.0574], ["Si", "4c", 0, 0.731, 0.25], ["N", "4a", 0, 0, 0]], "relaxed_in": "r²SCAN", "starting_structure": "a calculated one, made by putting other elements into a structure from the Materials Project or the Crystallography Open Database and relaxing it with the learned potential PET-OMat"}, "ground_state": {"method": "r²SCAN", "program": "dft", "energy_above_hull_meV_per_atom": 0, "magnetic_order": "antiferromagnetic"}, "notes_on_the_results": {"notes": ["Those differ slightly, which adds to the error of any difference between the runs, and can by itself fail a check.", "The field's first k-mesh was too coarse, so HSE06's response is from a finer one.", "Where the gap without exact exchange is narrow or closed, as it is here, HSE06's electronic permittivity can be far off.", "The remaining notes are on the crystal's structure and ground state.", "Calculated moments can open a gap as narrow as this crystal's in one that is really a metal, as r²SCAN's do in TaSe₂, though a real gap may also be wider."]}, "run_times": {"this_property": ["HSE06 single point (10 atoms, 48 k-points, spin-polarised): 53 s on 16 vCPUs (Intel Xeon).", "HSE06 DFPT permittivity and Born charges with their ground state (10 atoms, 48 k-points, spin-polarised): 16 min on 32 vCPUs (Intel Xeon).", "PBEsol+U single point, 6 runs (10 atoms, spin-polarised): from 11 s (72 k-points) to 1.9 min (540 k-points) on 4 vCPUs (Intel Xeon), summing to 4.6 min.", "PBEsol+U search for the lowest filling of the orbitals, 2 runs (10 atoms, 24 k-points, spin-polarised, light settings): 19 to 21 s each on 4 vCPUs (Intel Xeon).", "PBEsol+U single point with band energies, 4 runs (10 atoms, 540 k-points, spin-polarised): from 20 s (bands at 23 k-points) to 78 s (bands at 773 k-points) on 16 vCPUs (Intel Xeon), summing to 3.0 min.", "HSE06 DFPT permittivity and Born charges with their ground state (10 atoms, 225 k-points, further k-points of its own for the field's response, spin-polarised): 2.2 h on 32 vCPUs (Intel Xeon).", "Together these used 80 vCPU-hours."]}}